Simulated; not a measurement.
{"formula": "YP5O14", "space_group": "Pnma", "property": "electric field gradients and quadrupole couplings", "method": {"name": "r²SCAN", "program": "dft", "known_error": "In our tests on 74 crystals, 83 quadrupole couplings of various elements lay typically 10% from the measured ones, and within 25% four times in five, though small ones can be far off."}, "notes": ["The gradients are for atoms at rest. Vzz is the tensor's principal value of largest size. A coupling is the size of eQVzz/h, for the isotope's tabulated quadrupole moment Q (Stone, IAEA, INDC(NDS)-0833, 2021). A site's number counts its element's sites in the structure's order.", "The remaining notes are on the crystal's structure and ground state.", "The gap in r²SCAN is typically 20 to 30% too narrow, by our tests."], "caution": "Some of these results are doubtful; see the notes after them.", "values": {"sites": {"Y": {"Vzz_1e21_V_per_m2": 4.74, "asymmetry": 0.97}, "P1": {"Vzz_1e21_V_per_m2": -9.24, "asymmetry": 0.43}, "P2": {"Vzz_1e21_V_per_m2": -5.19, "asymmetry": 0.26}, "P3": {"Vzz_1e21_V_per_m2": -8.84, "asymmetry": 0.58}, "O1": {"Vzz_1e21_V_per_m2": 8.62, "asymmetry": 0.16, "Vzz_axis": "towards a neighbouring P", "isotope": "17O", "quadrupole_coupling_size_MHz": 5.34, "highest_NQR_line_MHz": 1.59}, "O2": {"Vzz_1e21_V_per_m2": 8.94, "asymmetry": 0.11, "Vzz_axis": "towards a neighbouring P", "isotope": "17O", "quadrupole_coupling_size_MHz": 5.53, "highest_NQR_line_MHz": 1.66}, "O3": {"Vzz_1e21_V_per_m2": 8.67, "asymmetry": 0.1, "Vzz_axis": "towards a neighbouring P", "isotope": "17O", "quadrupole_coupling_size_MHz": 5.37, "highest_NQR_line_MHz": 1.61}, "O4": {"Vzz_1e21_V_per_m2": 13.4, "asymmetry": 0.4, "Vzz_axis": "at 23° to its shortest bond (to P)", "isotope": "17O", "quadrupole_coupling_size_MHz": 8.32, "highest_NQR_line_MHz": 2.42}, "O5": {"Vzz_1e21_V_per_m2": 14.4, "asymmetry": 0.27, "Vzz_axis": "at 19° to its shortest bond (to P)", "isotope": "17O", "quadrupole_coupling_size_MHz": 8.9, "highest_NQR_line_MHz": 2.63}, "O6": {"Vzz_1e21_V_per_m2": 8.95, "asymmetry": 0.04, "Vzz_axis": "towards a neighbouring P", "isotope": "17O", "quadrupole_coupling_size_MHz": 5.54, "highest_NQR_line_MHz": 1.66}, "O7": {"Vzz_1e21_V_per_m2": 13.7, "asymmetry": 0.36, "Vzz_axis": "at 22° to its shortest bond (to P)", "isotope": "17O", "quadrupole_coupling_size_MHz": 8.49, "highest_NQR_line_MHz": 2.48}, "O8": {"Vzz_1e21_V_per_m2": 8.89, "asymmetry": 0.1, "Vzz_axis": "towards a neighbouring P", "isotope": "17O", "quadrupole_coupling_size_MHz": 5.5, "highest_NQR_line_MHz": 1.65}}}, "structure": {"cell": {"a": 8.724, "b": 12.747, "c": 8.983}, "sites": [["Y", "4c", 0.0192, 0.25, 0.0573], ["P", "4c", 0.4285, 0.25, 0.0068], ["P", "8d", 0.009, 0.5824, 0.2978], ["P", "8d", 0.2431, 0.5679, 0.7731], ["O", "4c", 0.2721, 0.25, 0.9422], ["O", "4c", 0.4607, 0.25, 0.1676], ["O", "8d", 0.0069, 0.6358, 0.1537], ["O", "8d", 0.0257, 0.1533, 0.5643], ["O", "8d", 0.1124, 0.5063, 0.6803], ["O", "8d", 0.1568, 0.1171, 0.1602], ["O", "8d", 0.1652, 0.5301, 0.3441], ["O", "8d", 0.1738, 0.6276, 0.8965]], "relaxed_in": "r²SCAN", "starting_structure": "a measured one from the Crystallography Open Database"}, "ground_state": {"method": "r²SCAN", "program": "dft", "energy_above_hull_meV_per_atom": 0, "magnetic_order": "none"}, "notes_on_the_results": {"notes": ["By Löwdin's projections, O4's p orbital along the axis of Vzz holds 1.47 electrons, and the two across it 1.80 each on average; O5's p orbital along the axis of Vzz holds 1.48 electrons, and the two across it 1.81 each on average; O7's p orbital along the axis of Vzz holds 1.47 electrons, and the two across it 1.80 each on average. These counts move charge from anions to cations, so they compare only between sites with like neighbours, and to about 0.03 electron. In our tests such counts followed large changes of a gradient, but not always those of about 10%.", "Where the asymmetry is near 1, Vzz's sign and axis say little."]}, "run_times": {"this_property": ["r²SCAN single point with electric field gradients (80 atoms, 36 k-points): 30 s on 16 vCPUs (Intel Xeon).", "r²SCAN single point (80 atoms, 36 k-points): 59 s on 16 vCPUs (Intel Xeon).", "Together these used 24 vCPU-minutes."]}}